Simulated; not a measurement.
{"formula": "Mg2Ag5", "space_group": "C2/c", "property": "relaxed structure and formation energy", "method": {"name": "r²SCAN", "program": "dft", "known_error": "On alloys and other crystals with few anions or none in our tests, it missed measured formation enthalpies by 0.05 eV per atom and volumes by 1.5% on average. Its competing phases and elements may have used any of our builds. Put on one zero, their energies agreed within 0.13 meV per atom in nine of ten, but about one magnetic run in fifty ended in another state."}, "notes": ["A learned potential took the relaxation's first steps, and DFT finished it. No distortion of lower symmetry was looked for, except any that an order of spins or orbitals brings, so the crystal may be unstable against one.", "The hull is built from a list of measured and predicted phases of these elements, in the same method. Most of those were relaxed by a learned potential and then loosely by DFT, which in a few left the potential's cell as it was.", "In our tests the cohesive energies of 22 transition metals missed by 0.4 eV per atom on average, and a compound carries its elements' errors in proportion.", "The states at the Fermi level are averaged over about 0.1 eV.", "A label such as Ag1 counts that element's sites, in the structure's order.", "The formation energy is relative to hcp Mg and fcc Ag.", "Our list of phases has no other structure of this formula, so none was compared."], "values": {"formation_energy_eV_per_atom": -0.12, "energy_above_hull_meV_per_atom": 22, "cohesive_energy_eV_per_atom": 2.66, "band_gap_eV": 0.0, "states_at_fermi_level_per_eV_per_atom": 0.27, "unenhanced_sommerfeld_coefficient_mJ_per_K2_per_mol_of_atoms": 0.64, "density_g_per_cm3": 7.93, "volume_Å3_per_atom": 17.59, "magnetic_order": "none", "dimensions_of_bonding": 3, "is_polar": false, "nearest_neighbours_Å": {"Mg–Ag": 2.83, "Ag–Ag": 2.88}, "neighbours": {"Mg": "10 Ag at 2.83 to 2.95 Å and 2 Mg at 3.09 and 3.10 Å [anticuboctahedron]", "Ag1": "6 Ag (2 at 2.89 and 4 at 2.96 Å) and 6 Mg (2 at 2.89, 2 at 2.91 and 2 at 2.95 Å) [anticuboctahedron]", "Ag2": "4 Mg at 2.83 to 2.95 Å and 8 Ag at 2.88 to 3.00 Å [anticuboctahedron]", "Ag3": "3 Mg (1 at 2.85, 1 at 2.89 and 1 at 2.93 Å) and 9 Ag at 2.88 to 3.00 Å [anticuboctahedron]"}, "lowest_mixture_of_other_formulas": [{"formula": "MgAg3", "space_group": "Cmcm", "share_of_atoms": 0.857, "formation_energy_eV_per_atom": -0.13, "structure_is_by_analogy": true}, {"formula": "MgAg", "space_group": "Pm-3m", "share_of_atoms": 0.143, "formation_energy_eV_per_atom": -0.211, "structure_is_from": "the Materials Project"}], "energy_above_that_mixture_meV_per_atom": 22}, "structure": {"cell": {"a": 13.083, "b": 4.968, "c": 7.598, "beta": 94.09}, "sites": [["Mg", "8f", 0.0774, 0.1851, 0.1044], ["Ag", "4e", 0, 0.6796, 0.25], ["Ag", "8f", 0.1416, 0.3218, 0.4625], ["Ag", "8f", 0.2128, 0.176, 0.8193]], "relaxed_in": "r²SCAN", "before_relaxation": {"source": "a calculated one from the Alexandria database", "space_group": "C2/c", "cell": {"a": 13.234, "b": 5.008, "c": 7.686, "beta": 94.32}, "sites": [["Mg", "8f", 0.078, 0.1867, 0.1043], ["Ag", "4e", 0, 0.6825, 0.25], ["Ag", "8f", 0.1405, 0.3197, 0.4622], ["Ag", "8f", 0.2128, 0.1771, 0.8192]]}}, "notes_on_the_results": {"notes": ["The relaxed crystal is itself among the listed phases, one from Alexandria.", "No lower state came from starting with parallel spins."]}, "run_times": {"relaxation_and_ground_state": ["The learned potential PET-MAD, first guess at the structure, which DFT may not use (14 atoms): 21 s on 4 vCPUs (AMD EPYC).", "r²SCAN single point, 2 runs (14 atoms): 14 s (45 k-points, spin-polarised) and 19 s (162 k-points, light settings) on 4 vCPUs (AMD EPYC).", "r²SCAN single point, 3 runs (14 atoms): from 11 s (162 k-points, spin-polarised, light settings) to 15 s (384 k-points) on 16 vCPUs (AMD EPYC), summing to 39 s.", "r²SCAN relaxation, 2 runs (14 atoms): 15 s (162 k-points, 6 steps) and 24 s (384 k-points, 5 steps) on 16 vCPUs (AMD EPYC).", "r²SCAN single point with band energies (14 atoms, 192 k-points, bands at 276 k-points): 17 s on 16 vCPUs (AMD EPYC).", "Together these used 29 vCPU-minutes."]}}